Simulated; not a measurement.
{"material": "amorphous Al₂SiO₅", "defect": "W in place of Al", "method": "These results are calculated by density functional theory, in the hybrid HSE06 unless a key names another functional. The film is modelled by 6 periodic cells, with no surface, which were chosen from 8 for a low energy, a wide gap and few dangling bonds. First the learned potential PET-MAD-S 1.6 quenched them from the melt at about 70 K/ps, with springs to keep hot anions from pairing. r²SCAN then aged each by keeping whichever of over 100 local disturbances lowered it, and r²SCAN+rVV10 relaxed it to zero stress. Plain r²SCAN then relaxed its atoms once more. Each site is a random Al atom of a cell. The film only relaxes about the defect, and isn't melted or annealed with it, so an impurity that was there during growth may be bonded otherwise. Our plane-wave PAW DFT code relaxed each charge at fixed volume and spin, first in r²SCAN (500 eV) from distorted starts and from the neighbouring charges' structures, and then in HSE06 (450 eV) from the best of those, at the k-point (¼, ¼, ¼), with Γ too for the band edges. Spin–orbit coupling and zero-point motion are left out. Charged cells have Kumagai and Oba's correction, and vertical levels that of Gake et al., both in our own code, with the film's dielectric constants from perturbation theory in r²SCAN, at Γ in one to three of its cells.", "known_error": "In our tests, mostly on vacancies, H and main-group guests in oxides and nitrides, a site's thermodynamic level in HSE06 moved by 0.05 eV in VASP at the same structures (root mean square), by 0.2 in a cell four times as large, and by 0.2 with 60% more starts, which moved a mean of six sites by 0.1. Most hardly moved, and a few by 1 eV or more. Those starts moved HSE06's vertical levels by 0.4 eV, and formation energies in both HSE06 and r²SCAN by 0.2, apart from two sites in Si₃N₄. Where we compared them, HSE06's gaps of such cells lay from about 1.5 eV under measured ones (SiO₂ and AlN) to about 1 over (Nb₂O₅), so whether a level near an edge is in a real film's gap isn't settled.", "check_against_measurements": "In HSE06, eleven vertical levels in amorphous oxides were 0.9 eV from measured absorption, photoemission and detrapping energies (root mean square), which misses our bar of 0.6, though an absorption also has the attraction that these leave out. The error in a change was 1.2 eV, against 2.1 for predicting none. HSE06's thermodynamic levels in two silicate glasses failed against redox potentials in melts: under 80% of pairs were in order, and changes were worse than predicting none. A melt compensates each charge and these cells don't, and the errors follow the defect's charge, by about 1 eV for each unit.", "warnings": ["Some of these results are doubtful; see the notes after them."], "definitions": "A level is the Fermi level at which two relaxed charges are equal in energy, whatever barrier lies between them. A vertical level keeps the atoms of its first charge, and has no attraction between electron and hole. Each method's edges are its own highest filled and lowest empty levels of the same cell with nothing added. They can be tail states, and they and the film's own traps can lie on the miscoordinated atoms that a fast quench leaves. U is the level at which a charge gains an electron less that at which it loses one. It is given only at sites where every carrier is on or beside the defect, and the spin on the W changes in both steps with no bond between anions made or broken, so its mean needn't be the difference of the mean levels. A carrier counts as spread if under about half of it lies in a sphere of 15 atoms' volume. So small a cell can't hold a shallow, hydrogen-like state. A state with no unpaired electron is spin-restricted. Each method has its own state of each charge, which is the lowest that it found, except that one with a spread carrier has to be 0.7 eV lower to count, and one with a carrier trapped elsewhere 0.5 eV. Charges that weren't tried can be lower, as the film itself can trap further carriers. A bond is any contact within 0.45 Å of the covalent radii's sum that no third atom bridges at over 80°. Formation energies have the Fermi level at the method's own valence edge, and exchange atoms with bcc W and fcc Al. They leave out what the glass itself gained, where undoing the defect shows a gain. If the W held all the change, its formal valence would be the charge plus 3. An atom's spin or share is that in its Voronoi cell.", "charges_tried": ["+2", "+1", "0", "−1"], "charges_left_out_as_too_large_for_the_cell": ["+3"], "site": "6 of 6", "place_angstrom": [1.47, 8.46, 7.43], "bonds_of_the_Al_that_was_there_in_r2scan": "O at 1.75, O at 1.78, O at 1.83, O at 1.89, O at 2.04 Å", "the_host_cells_atoms_by_number_of_bonds_in_r2scan": {"Al": {"4": 16, "5": 12}, "O": {"2": 30, "3": 40}, "Si": {"4": 14}}, "structure_before_relaxing_made_from_the_r2scan_host": {"lattice_angstrom": [[10.756, -0.027, -0.294], [-0.025, 11.6, -0.233], [-0.302, -0.238, 11.063]], "positions_angstrom": {"Al1": [3.7, 5.44, 9.63], "Al2": [6.23, 11.25, 5.33], "Al3": [1.6, 9.46, 2.93], "Al4": [10.2, 5.68, 7.86], "Al5": [0.37, 2.88, 9.09], "Al6": [8.28, 5.24, 5.98], "Al7": [6.31, 8.05, 1.37], "Al8": [2.16, 4.86, 0.36], "Al9": [10.16, 1.67, 4.22], "Al10": [3.55, 9.55, 9.63], "Al11": [0.6, 6.33, 2.18], "Al12": [4.52, 2.44, 5.74], "Al13": [3.62, 1.54, 2.77], "Al14": [4.08, 5.71, 5.46], "Al15": [8.96, 6.62, -0.29], "Al16": [0.92, 7.25, 9.82], "Al17": [1.61, 6.89, 4.69], "Al18": [8.89, 1.44, 1.36], "Al19": [6.4, 11.24, 2.11], "Al20": [2.3, 0.08, 4.79], "Al21": [10.54, 3.34, 0.12], "Al22": [7.59, 9.15, 4.2], "Al23": [10.59, 11.25, 8.12], "Al24": [3.98, 10.25, 1.8], "Al25": [8.38, 6.52, 2.61], "Al26": [1.57, 1.5, 6.78], "Al27": [7.94, 3.71, 8.82], "O28": [10.15, 5.16, 5.93], "O29": [2.06, 5.95, 10.19], "O30": [6.15, 1.55, 5.4], "O31": [7.86, 4.78, 10.47], "O32": [4.34, 1.95, 10.14], "O33": [0.55, 1.34, 8.21], "O34": [8.7, 1.38, 5.02], "O35": [0.85, 1.13, 5.23], "O36": [7.33, 5.46, 1.78], "O37": [0.73, 4.38, 8.18], "O38": [0.91, 10.24, 4.43], "O39": [10.05, 0.82, 2.66], "O40": [5.68, 9.67, 1.6], "O41": [4.01, 2.84, 1.74], "O42": [4.5, 1.97, 7.45], "O43": [2.85, 10.75, 3.15], "O44": [10.93, 9.98, 6.81], "O45": [7.53, 3.79, 5.47], "O46": [6.48, 8.93, 5.52], "O47": [2.91, 9.05, 6.61], "O48": [7.57, 0.45, 1.4], "O49": [0.72, 5.58, 3.87], "O50": [8.55, 4.98, 7.77], "O51": [9.98, 6.33, 9.64], "O52": [4.97, 8.73, 10.13], "O53": [4.62, 10.82, 5.7], "O54": [7.49, 8.03, 2.77], "O55": [8.89, 5.62, 3.96], "O56": [4.78, 0.3, 2.25], "O57": [3.07, 10.34, 0.15], "O58": [0.81, 10.67, 1.45], "O59": [1.17, 3.09, 10.63], "O60": [0.91, 8.56, 0.13], "O61": [3.37, 6.75, 4.04], "O62": [2.13, 3.08, 6.52], "O63": [3.39, 4.72, 8.12], "O64": [10.51, 1.47, 0.44], "O65": [7.72, 6.84, 6.01], "O66": [2.46, 0.01, 6.62], "O67": [9.64, 6.78, 1.37], "O68": [3.65, 4.31, 11.01], "O69": [7.4, 7.72, -0.21], "O70": [4.5, 4.09, 5.25], "O71": [9.25, 9.3, 4.67], "O72": [5.19, 6.23, 9.57], "O73": [7.98, 2.1, 7.43], "O74": [9.51, 3.05, 9.51], "O75": [3.52, 1.48, 4.55], "O76": [1.89, 1.41, 2.39], "O77": [8.84, 3.21, 1.08], "O78": [2.42, 6.11, 1.73], "O79": [3.88, 10.71, 8.41], "O80": [5.09, 6.79, 6.32], "O81": [6.61, 7.99, 8.13], "O82": [2.16, 8.56, 9.12], "O83": [0.73, 8.02, 5.75], "O84": [0.52, 7.11, 8.06], "O85": [2.28, 5.75, 6.07], "O86": [10.27, 3.33, 3.86], "O87": [9.01, 0.02, 8.82], "O88": [6.41, 0.77, 9.01], "O89": [6.9, 10.75, 3.74], "O90": [5.02, 6.96, 1.79], "O91": [0.49, 4.81, 1.18], "O92": [7.39, 11.21, 6.59], "O93": [6.25, 3.36, 8.94], "O94": [0.96, 7.85, 3.17], "O95": [6.31, 3.35, 0.64], "O96": [0.62, 10.74, 9.84], "O97": [3.12, 8.65, 2.15], "Si98": [3.58, 10.49, 6.85], "Si99": [-0.05, 9.46, 5.51], "Si100": [6.43, 7.64, 6.51], "Si101": [3.56, 7.09, 2.4], "Si102": [1.43, 10.06, -0.04], "Si103": [7.59, 4.28, 0.76], "Si104": [5.33, 2.02, 8.82], "Si105": [2.13, 4.52, 7.2], "Si106": [0.58, 0.71, 1.92], "Si107": [10.25, 4.82, 4.34], "Si108": [7.6, 2.24, 5.79], "Si109": [7.7, 0.53, 8.07], "Si110": [5.96, 7.61, 9.55], "Si111": [4.73, 3.16, 0.37], "W112": [1.47, 8.46, 7.43]}}, "gap_in_hse06_ev": 5.57, "gap_in_r2scan_ev": 4.43, "levels": [{"charges": "+2/+1", "above_valence_edge_in_hse06_ev": 2.44, "below_conduction_edge_in_hse06_ev": 3.13, "above_valence_edge_in_r2scan_ev": 1.66}, {"charges": "+1/0", "above_valence_edge_in_hse06_ev": 3.73, "below_conduction_edge_in_hse06_ev": 1.84, "above_valence_edge_in_r2scan_ev": 2.83}, {"charges": "0/−1", "above_valence_edge_in_hse06_ev": 3.99, "below_conduction_edge_in_hse06_ev": 1.58, "above_valence_edge_in_r2scan_ev": 3.0}], "vertical_levels": [{"from_charge": "+2", "to_charge": "+1", "above_valence_edge_in_hse06_ev": 3.77, "below_conduction_edge_in_hse06_ev": 1.8}, {"from_charge": "+1", "to_charge": "+2", "above_valence_edge_in_hse06_ev": 0.92, "below_conduction_edge_in_hse06_ev": 4.65}, {"from_charge": "+1", "to_charge": "0", "above_valence_edge_in_hse06_ev": 5.21, "below_conduction_edge_in_hse06_ev": 0.36}, {"from_charge": "0", "to_charge": "+1", "above_valence_edge_in_hse06_ev": 2.08, "below_conduction_edge_in_hse06_ev": 3.49}, {"from_charge": "0", "to_charge": "−1", "above_valence_edge_in_hse06_ev": 6.41, "below_conduction_edge_in_hse06_ev": -0.84, "notes_on_hse06": ["Here it lies within the conduction band."]}, {"from_charge": "−1", "to_charge": "0", "above_valence_edge_in_hse06_ev": 2.43, "below_conduction_edge_in_hse06_ev": 3.14}], "u_by_charge_in_hse06_ev": {"+1": 1.29, "0": 0.25}, "states_in_hse06": [{"charge": "+2", "unpaired_electrons": 1, "carriers": "on or beside the defect", "lowest_of_the_charges_tried_at_fermi_levels": "below 2.44 eV", "formation_energy_in_r2scan_ev": 1.16, "correction_included_in_hse06_ev": 1.25, "bonds_of_the_added_W": "O at 1.78, O at 1.89, O at 2.03, O at 2.09, O at 2.10, O at 2.12 Å", "atoms_with_most_spin": [{"atom": "W112", "spin": 0.76}], "unpaired_electrons_tried_in_either_method": [1], "starts": {"HSE06": 1, "r²SCAN": 11}, "largest_force_ev_per_angstrom": 0.035, "relaxed_positions_of_atoms_that_moved_over_0.15_angstrom": {"Al1": [3.72, 5.6, 9.75], "Al3": [2.19, 9.02, 3.8], "Al4": [10.2, 5.67, 7.69], "Al6": [8.11, 5.19, 5.91], "Al7": [6.36, 8.18, 1.14], "Al10": [3.77, 9.61, 9.68], "Al14": [5.02, 5.64, 5.18], "Al16": [0.8, 7.09, 9.78], "Al17": [0.93, 7.01, 4.91], "Al19": [6.28, 11.35, 2.08], "Al22": [7.6, 9.28, 3.98], "Al24": [3.95, 10.13, 1.91], "O28": [9.99, 5.19, 5.87], "O30": [6.14, 1.5, 5.55], "O34": [8.67, 1.23, 5.08], "O38": [1.04, 10.13, 4.72], "O42": [4.55, 1.53, 7.58], "O43": [2.93, 10.59, 3.36], "O44": [10.51, 10.36, 6.65], "O45": [7.59, 3.65, 5.42], "O46": [6.67, 8.78, 5.4], "O47": [2.4, 8.02, 5.46], "O48": [7.47, 0.66, 1.5], "O49": [0.48, 5.58, 3.88], "O50": [8.45, 5.08, 7.69], "O51": [9.94, 6.31, 9.46], "O52": [5.27, 8.85, 10.02], "O53": [4.76, 10.74, 6.09], "O54": [7.48, 8.11, 2.61], "O55": [8.67, 5.65, 3.97], "O56": [4.63, 0.27, 2.21], "O57": [3.14, 10.07, 0.17], "O58": [0.75, 10.84, 1.13], "O60": [0.97, 8.61, -0.19], "O61": [4.53, 6.22, 3.65], "O62": [2.43, 3.02, 6.76], "O63": [3.17, 5.36, 8.03], "O64": [10.51, 1.63, 0.48], "O65": [6.69, 6.22, 5.76], "O66": [2.54, 0.16, 6.69], "O69": [7.54, 7.73, -0.37], "O70": [4.67, 4.07, 5.66], "O71": [9.17, 9.82, 4.33], "O72": [5.22, 6.29, 9.4], "O76": [1.85, 1.32, 2.55], "O78": [2.57, 6.04, 1.85], "O79": [3.85, 10.95, 8.65], "O80": [4.62, 7.13, 6.38], "O81": [6.71, 7.88, 7.95], "O82": [3.04, 8.31, 8.54], "O83": [-0.26, 7.96, 5.72], "O84": [0.85, 6.96, 8.01], "O85": [1.91, 5.69, 6.03], "O86": [10.09, 3.26, 3.88], "O87": [9.1, 0.06, 9.01], "O88": [6.55, 0.75, 9.18], "O89": [6.66, 10.79, 3.75], "O90": [5.02, 7.05, 1.14], "O96": [0.97, 10.66, 9.56], "O97": [3.5, 8.44, 2.62], "Si98": [3.95, 11.52, 7.19], "Si99": [-0.31, 9.59, 5.56], "Si100": [6.21, 7.66, 6.42], "Si101": [3.94, 6.88, 2.32], "Si104": [5.45, 1.93, 8.99], "Si107": [10.02, 4.77, 4.28], "Si109": [7.82, 0.5, 8.19], "Si110": [6.1, 7.61, 9.44], "W112": [2.74, 7.24, 7.15]}}, {"charge": "+1", "unpaired_electrons": 2, "carriers": "on or beside the defect", "lowest_of_the_charges_tried_at_fermi_levels": "above 2.44 eV and below 3.73 eV", "formation_energy_in_r2scan_ev": 2.82, "correction_included_in_hse06_ev": 0.38, "bonds_of_the_added_W": "O at 1.93, O at 1.96, O at 2.07, O at 2.12, O at 2.12, O at 2.16 Å", "atoms_with_most_spin": [{"atom": "W112", "spin": 1.52}], "unpaired_electrons_tried_in_either_method": [0, 2], "starts": {"HSE06": 1, "r²SCAN": 19}, "largest_force_ev_per_angstrom": 0.004, "relaxed_positions_of_atoms_that_moved_over_0.15_angstrom": {"Al1": [3.7, 5.64, 9.73], "Al3": [2.21, 9.02, 3.81], "Al4": [10.21, 5.65, 7.72], "Al6": [8.11, 5.19, 5.94], "Al7": [6.35, 8.21, 1.09], "Al10": [3.71, 9.44, 9.69], "Al14": [4.99, 5.67, 5.22], "Al17": [0.97, 7.01, 4.9], "Al19": [6.28, 11.36, 2.09], "Al22": [7.6, 9.29, 3.97], "Al24": [3.95, 10.14, 1.92], "O28": [9.97, 5.2, 5.87], "O30": [6.12, 1.51, 5.58], "O34": [8.66, 1.24, 5.08], "O37": [0.69, 4.24, 8.03], "O38": [1.04, 10.15, 4.7], "O42": [4.55, 1.46, 7.63], "O43": [2.94, 10.6, 3.36], "O44": [10.52, 10.34, 6.65], "O46": [6.69, 8.78, 5.4], "O47": [2.42, 8.04, 5.4], "O48": [7.47, 0.68, 1.52], "O49": [0.47, 5.59, 3.87], "O51": [10.01, 6.32, 9.46], "O52": [5.27, 8.78, 10.08], "O53": [4.76, 10.72, 6.07], "O54": [7.49, 8.13, 2.58], "O55": [8.67, 5.66, 3.95], "O56": [4.63, 0.29, 2.22], "O57": [3.13, 10.07, 0.2], "O58": [0.75, 10.85, 1.16], "O60": [0.92, 8.62, -0.17], "O61": [4.54, 6.2, 3.66], "O62": [2.49, 2.98, 6.77], "O63": [3.17, 5.34, 8.04], "O64": [10.51, 1.64, 0.5], "O65": [6.71, 6.23, 5.77], "O66": [2.54, 0.14, 6.7], "O69": [7.57, 7.72, -0.39], "O70": [4.69, 4.08, 5.67], "O71": [9.16, 9.84, 4.33], "O72": [5.26, 6.24, 9.41], "O76": [1.85, 1.35, 2.55], "O78": [2.59, 6.04, 1.85], "O79": [3.85, 10.78, 8.63], "O80": [4.64, 7.14, 6.37], "O81": [6.71, 7.9, 7.95], "O82": [2.81, 8.13, 8.87], "O83": [-0.24, 7.97, 5.68], "O84": [0.79, 6.92, 7.95], "O85": [1.93, 5.62, 5.97], "O86": [10.09, 3.27, 3.9], "O87": [9.11, 0.05, 9.0], "O88": [6.56, 0.73, 9.21], "O89": [6.67, 10.81, 3.75], "O90": [5.03, 7.06, 1.14], "O96": [0.96, 10.68, 9.6], "O97": [3.52, 8.45, 2.63], "Si98": [3.95, 11.45, 7.21], "Si99": [-0.3, 9.59, 5.54], "Si100": [6.2, 7.67, 6.42], "Si101": [3.95, 6.88, 2.33], "Si104": [5.46, 1.89, 9.02], "Si107": [10.02, 4.79, 4.28], "Si109": [7.82, 0.49, 8.19], "Si110": [6.12, 7.57, 9.44], "W112": [2.67, 7.23, 7.13]}}, {"charge": "0", "unpaired_electrons": 3, "carriers": "on or beside the defect", "lowest_of_the_charges_tried_at_fermi_levels": "above 3.73 eV and below 3.99 eV", "formation_energy_in_r2scan_ev": 5.64, "bonds_of_the_added_W": "O at 2.00, O at 2.02, O at 2.07, O at 2.16, O at 2.18 Å", "atoms_with_most_spin": [{"atom": "W112", "spin": 2.31}, {"atom": "O47", "spin": 0.13, "from_the_added_atom_angstrom": 2.0, "bonds": "Al at 1.78, Al at 1.80, W at 2.02 Å"}], "other_minima": [{"uncorrected_energy_over_this_in_hse06_ev": 0.37, "unpaired_electrons": 1}], "unpaired_electrons_tried_in_either_method": [1, 3], "starts": {"HSE06": 2, "r²SCAN": 21}, "largest_force_ev_per_angstrom": 0.052, "relaxed_positions_of_atoms_that_moved_over_0.15_angstrom": {"Al3": [2.17, 9.0, 3.76], "Al6": [8.1, 5.21, 5.94], "Al7": [6.37, 8.18, 1.14], "Al12": [4.34, 2.43, 5.82], "Al14": [4.9, 5.71, 5.25], "Al17": [1.04, 7.01, 4.87], "Al20": [2.18, 0.0, 4.83], "Al22": [7.58, 9.29, 4.02], "Al24": [3.94, 10.12, 1.9], "O28": [9.97, 5.23, 5.89], "O30": [6.05, 1.55, 5.58], "O34": [8.57, 1.27, 5.01], "O37": [0.71, 4.23, 8.0], "O38": [1.03, 10.13, 4.71], "O42": [4.48, 1.51, 7.64], "O43": [2.88, 10.6, 3.31], "O44": [10.52, 10.33, 6.67], "O46": [6.68, 8.77, 5.43], "O47": [2.5, 7.97, 5.2], "O48": [7.47, 0.66, 1.5], "O49": [0.53, 5.58, 3.88], "O51": [10.03, 6.32, 9.48], "O52": [5.21, 8.82, 10.0], "O53": [4.73, 10.76, 6.08], "O54": [7.49, 8.13, 2.62], "O55": [8.71, 5.68, 3.96], "O56": [4.63, 0.25, 2.22], "O57": [3.08, 10.12, 0.22], "O58": [0.69, 10.85, 1.18], "O60": [0.9, 8.6, -0.11], "O61": [4.51, 6.22, 3.65], "O62": [2.42, 2.94, 6.57], "O64": [10.48, 1.63, 0.45], "O65": [6.68, 6.22, 5.78], "O66": [2.5, 0.14, 6.7], "O69": [7.53, 7.74, -0.37], "O70": [4.65, 4.08, 5.62], "O71": [9.16, 9.82, 4.37], "O78": [2.57, 6.06, 1.83], "O79": [3.78, 10.83, 8.64], "O80": [4.61, 7.17, 6.4], "O81": [6.71, 7.87, 7.98], "O82": [2.61, 8.23, 8.99], "O83": [-0.19, 7.95, 5.67], "O84": [0.76, 6.97, 7.96], "O85": [2.06, 5.67, 6.08], "O86": [10.11, 3.29, 3.95], "O87": [9.06, 0.06, 8.97], "O88": [6.51, 0.74, 9.16], "O89": [6.65, 10.8, 3.75], "O90": [5.06, 7.05, 1.17], "O96": [0.88, 10.68, 9.64], "O97": [3.49, 8.45, 2.56], "Si98": [3.9, 11.48, 7.22], "Si99": [-0.29, 9.56, 5.56], "Si100": [6.18, 7.65, 6.45], "Si101": [3.94, 6.88, 2.32], "Si104": [5.42, 1.93, 9.01], "Si107": [10.05, 4.81, 4.31], "W112": [2.59, 7.47, 7.15]}}, {"charge": "−1", "unpaired_electrons": 2, "carriers": "on or beside the defect", "lowest_of_the_charges_tried_at_fermi_levels": "above 3.99 eV", "formation_energy_in_r2scan_ev": 8.64, "correction_included_in_hse06_ev": 0.02, "bonds_of_the_added_W": "O at 1.99, O at 2.09, O at 2.12, O at 2.21, O at 2.23, O at 2.42, Si at 2.61 Å", "atoms_with_most_spin": [{"atom": "W112", "spin": 1.62}], "unpaired_electrons_tried_in_either_method": [0, 2, 4], "starts": {"HSE06": 1, "r²SCAN": 23}, "largest_force_ev_per_angstrom": 0.037, "relaxed_positions_of_atoms_that_moved_over_0.15_angstrom": {"Al2": [6.07, 11.24, 5.43], "Al3": [2.13, 9.06, 3.6], "Al6": [7.98, 5.19, 6.05], "Al7": [6.31, 8.26, 1.05], "Al10": [3.7, 9.41, 9.69], "Al12": [4.38, 2.43, 5.89], "Al14": [4.74, 5.74, 5.28], "Al15": [9.09, 6.64, -0.38], "Al16": [1.13, 7.25, 9.69], "Al17": [1.25, 6.91, 4.74], "Al22": [7.56, 9.19, 4.06], "Al25": [8.34, 6.64, 2.48], "O28": [9.85, 5.41, 5.91], "O34": [8.61, 1.25, 4.98], "O37": [0.66, 4.32, 7.98], "O40": [5.68, 9.82, 1.53], "O44": [10.51, 10.4, 6.6], "O46": [6.63, 8.64, 5.41], "O47": [2.67, 8.01, 4.96], "O48": [7.54, 0.61, 1.57], "O49": [0.45, 5.59, 3.84], "O50": [8.44, 5.09, 7.78], "O51": [10.05, 6.36, 9.48], "O52": [5.25, 8.71, 10.19], "O53": [4.58, 10.49, 5.86], "O54": [7.46, 8.17, 2.55], "O55": [8.63, 5.76, 3.95], "O58": [0.74, 10.87, 1.16], "O60": [0.99, 8.63, -0.13], "O61": [4.47, 6.33, 3.68], "O62": [2.31, 3.0, 6.58], "O63": [3.28, 4.89, 8.09], "O65": [6.51, 6.15, 5.92], "O69": [7.59, 7.71, -0.39], "O70": [4.56, 4.08, 5.5], "O71": [9.22, 9.33, 4.47], "O72": [5.26, 6.19, 9.43], "O78": [2.57, 6.05, 1.84], "O80": [4.46, 7.22, 6.53], "O82": [2.76, 8.08, 9.0], "O83": [0.44, 8.06, 5.89], "O84": [0.79, 7.03, 7.98], "O85": [1.97, 5.71, 5.98], "O86": [10.06, 3.37, 4.07], "O89": [6.71, 10.75, 3.81], "O90": [5.07, 7.05, 1.18], "O92": [7.26, 11.11, 6.67], "O96": [0.84, 10.69, 9.59], "O97": [3.42, 8.5, 2.41], "Si98": [3.41, 10.3, 6.96], "Si99": [-0.17, 9.56, 5.56], "Si100": [6.06, 7.64, 6.5], "Si101": [3.92, 6.92, 2.3], "Si107": [9.96, 4.91, 4.35], "Si110": [6.09, 7.53, 9.47], "W112": [2.37, 7.9, 6.93]}}], "notes_on_the_results": {"warnings": ["HSE06 often shares a hole between two O in silica, as at five of our six sites of Al there, where spin resonance finds it on one."]}}